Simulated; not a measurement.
{"formula": "TlDySe2", "space_group": "R-3m", "property": "point defect", "of": {"defect": "Se vacancy"}, "method": {"name": "r²SCAN+rVV10 supercell at one k-point, searched from several starting structures in PBEsol, corrected for its size, and set against HSE06's band edges", "program": "VASP 6.6.1, with our DFT code for the band edges and the permittivity, and pydefect 0.10.1 for the correction", "known_error": "Seven anion vacancies' levels were 0.6 eV from measured ones on average; formation energies were 0.5 eV off for Schottky and Frenkel pairs, nearly all in halides, and a like calculation of neutral oxygen vacancies was 0.8 eV off."}, "notes": ["Charges from +2 to 0 were calculated, in a supercell of 48 atoms whose images lie 11.5 Å apart. There, at one mean-value k-point, away from Γ, VASP relaxed six defect structures with PBEsol, and then, with r²SCAN+rVV10, the best at each charge that the defect held. A relaxation stops, often at its first step in the second functional, once it is predicted to gain under 4 meV more in the first or 8 meV in the second, and that gain is counted. One that runs out of steps may have up to 50 meV left. The size correction (after Kumagai and Oba) uses a static permittivity of 19 to 25 by axis.", "The remaining notes are on the crystal's structure and ground state.", "Dy is calculated as trivalent, with its 4f electrons held in the core, so their moment and levels are left out. Its PAW file is pslibrary's, regenerated with an added f projector that was set by agreement with VASP.", "The gap in r²SCAN+rVV10 is typically 20 to 30% too narrow, by our tests.", "The ground state's values with spin–orbit coupling are our DFT code's without it, plus the changes that VASP finds in r²SCAN, since our DFT code can't add it with our PAW files that hold 4f electrons in the core."], "caution": "Some of these results are doubtful; see the notes after them.", "values": {"host_band_gap_eV": 1.7, "stable_charges": [2, 1, 0], "further_charges_may_be_stable": true, "transition_levels": [{"charges": "+2/+1", "above_valence_band_eV": 0.48, "below_conduction_band_eV": 1.22}, {"charges": "+1/0", "above_valence_band_eV": 0.81, "below_conduction_band_eV": 0.89}], "formation_energy_with_fermi_level_at_valence_band_top_eV": {"+2": 1.29, "+1": 1.77, "0": 2.59}, "formation_energy_with_fermi_level_in_mid_gap_eV": 2.59, "growth_for_these_energies": {"favours_the_defect": "most", "chemical_potentials_from_elements_at_0_K_eV": {"Se": -1.87}, "in_equilibrium_with": ["elemental Tl", "solid Dy₂Se₃ from the Materials Project"]}, "opposite_growth": {"chemical_potentials_from_elements_at_0_K_eV": {"Se": 0.0}, "in_equilibrium_with": ["elemental Se"], "adds_to_formation_energy_eV": 1.87}, "unpaired_electrons": {"+2": 0, "+1": 1, "0": 0}, "capture_of_a_carrier": {"charge_before": 1, "captures": "electron", "zero_phonon_line_eV": 0.88, "relaxation_energy_eV": 0.32, "mean_phonon_energy_meV": 9, "huang_rhys_factor": 34.2, "classical_barrier_to_nonradiative_capture_eV": 0.25, "emission_peak_if_radiative_eV": 0.56, "emission_width_at_300_K_eV": 0.31}}, "structure": {"cell": {"a": 4.127, "c": 23.085}, "sites": [["Tl", "3a", 0, 0, 0], ["Dy", "3b", 0, 0, 0.5], ["Se", "6c", 0, 0, 0.2353]], "relaxed_in": "r²SCAN+rVV10", "starting_structure": "a calculated one from the Materials Project"}, "ground_state": {"method": "r²SCAN+rVV10", "program": "our DFT code", "energy_above_hull_meV_per_atom": 0, "magnetic_order_without_4f_moments": "none"}, "notes_on_the_results": {"notes": ["Aligned by the mean electrostatic potential, HSE06's valence-band top lies 0.10 eV below r²SCAN+rVV10's, and its conduction-band bottom 0.16 eV above r²SCAN+rVV10's, whose gap is 1.44 eV with the supercell's settings. These values leave out spin–orbit coupling, which narrows the ground state's gap by 0.09 eV. The 4f electrons of Dy are held in the core, so any band edge, level or trapping that they would bring is left out. Unless it is said below, a deep level stays put while those edges move, so its depth changes by that edge's shift.", "At a charge of +2, its 3 nearest Dy (at first 2.86 Å away) move about 0.3 Å outwards, and its 3 nearest Tl (at first 3.29 Å away) move about 0.15 Å outwards. At a charge of +1, with one unpaired electron and 55% of the atoms' spin on three Dy, its 3 nearest Dy (at first 2.86 Å away) move about 0.15 Å outwards, and its 3 nearest Tl (at first 3.29 Å away) move about 0.05 Å inwards. At a charge of 0, its 3 nearest Dy (at first 2.86 Å away) move about 0.1 Å outwards, and its 3 nearest Tl (at first 3.29 Å away) move about 0.35 Å inwards.", "At a charge of +1 the defect can capture an electron from the conduction-band bottom, which frees 0.88 eV. The atoms then move, by 7.0 amu^½ Å in mass-weighted distance, and give 0.32 eV to phonons, so the emission peaks at 0.56 eV. Of that relaxation, 0.14 eV is the correction for the cell's size, mostly for the ions' polarisation beyond it. The motion and its forces are only those within the cell. By the forces that set off that motion, the phonons' mean energy is 9 meV, and so the Huang–Rhys factor is 34. That makes the band 0.13 eV wide at half its height in the cold, and 0.31 eV at 300 K. The two states' parabolas cross 0.25 eV up, which is the classical barrier to capture without light. Any error in HSE06's gap passes into these energies. Stiff modes rule the phonons' mean energy, so the Huang–Rhys factor is a lower bound. In our tests in GaN, this method's emission peaks were 0.15 to 0.9 eV too low.", "No run was made at a negative charge, since the search stops where PBEsol shows no level of the defect's own for more electrons, so such a state isn't ruled out.", "With the Fermi level at the conduction-band bottom, Tl on Se's site and a distant vacancy of Tl together cost 2.5 eV less, so there this vacancy may turn into such a pair."]}, "run_times": {"this_property": ["Our DFT code, r²SCAN single point, 2 runs (4 atoms): 5 s (100 k-points) and 6 s (392 k-points) on 4 vCPUs (AMD EPYC).", "Our DFT code, r²SCAN single point with band energies, 4 runs (4 atoms): from 5 s (100 k-points, bands at 26 k-points) to 7 s (196 k-points, bands at 4 k-points) on 4 vCPUs, summing to 23 s.", "Our DFT code, HSE06 single point with band energies (4 atoms, 196 k-points, bands at 3 k-points): 51 s on 16 vCPUs (Intel Xeon).", "Our DFT code, r²SCAN DFPT Γ-point phonons, permittivity and Born charges with their ground state (4 atoms, 196 k-points, 256-point k-mesh for the field's response in a reduced basis, 2,376-point k-mesh for the sum of the electric susceptibility): 2.6 min on 16 vCPUs (Intel Xeon).", "pydefect, finite-size charge corrections, 7 runs: 2 to 3 s each on 4 vCPUs (AMD EPYC), summing to 15 s.", "Its runs, timed or not, include those on the perfect crystal, and any on an element, but not those behind its hull of competing phases."]}}